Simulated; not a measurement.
{"material": "amorphous B₀.₇Al₀.₃O₁.₅ on monolayer WS₂", "family": "amorphous insulators on monolayer channels", "design": {"channel": "WS2", "host": "B", "guest": "Al", "share": 0.3, "nitrogen": 0}, "what": "one periodic stack of amorphous B₀.₇Al₀.₃O₁.₅ and monolayer WS₂, with two interfaces", "formula": "Al17W12B39H8O88S24", "method": "A stack is periodic, with one perfect trigonal prismatic sheet of 12 formula units between the two faces of a film of the insulator. The film was melted and quenched alone by the learned potential PET-MAD, with every mass set to 25 u, and four hydrogens on each face, which extra anions balance (two H₂O in an oxide). Restraints kept it within 21 Å, the anions apart, and each hydrogen on an anion near its face. That potential, with D3's dispersion, laid the sheet on the film and set the stack's height. Then r²SCAN+rVV10 relaxed its atoms for up to about eight steps at Γ, and r²SCAN at one other k-point lined up the sheet and the film's middle by the potentials at their atoms. The insulator's edges are medians over 6 cells of the glass alone, which PET-MAD quenched and r²SCAN relaxed. They are from PBE0 with 1/ε∞ of exact exchange, in one snapshot of PET-MAD's zero-point and 300 K vibrations. The sheet is cut from the 2H crystal, as r²SCAN+rVV10 relaxes that. Its edges are the free sheet's in HSE06, each moved as spin–orbit coupling moves r²SCAN's. The code is our DFT code, but for the crystal, the spin–orbit shifts and the glass's ε∞, which are VASP's.", "check_against_measurements": {"summary": "This method failed its check, against 20 barriers for holes by photoemission on MoS₂ and WS₂ of one or more layers. A change of insulator was 1.31 eV off (root mean square), where 0.5 was allowed and predicting no change gives 1.28. The values were 1.0 eV off, and the worst, one each of TiO₂ and ZnO, 2.5 eV. Three changes of channel on silica were 0.95 eV off, against 0.57. Six conduction edges by internal photoemission were from 0.4 eV too low to 1.4 eV too high. These figures are from before hydrogen was tethered to the anions in the melt. The channel's gap, which the barrier for electrons subtracts, is unchecked, as are the density, the permittivity and the bonds.", "properties": {}}, "caveats": ["The barriers rest on the dipoles of the film's faces, which the potential and the assumed amount of hydrogen set, and the standard errors leave that out. The potential feels no long-range field, and nothing keeps a film unpolarised. So a stack's barriers are for the film's middle, between faces whose own can differ by 2 eV. An insulator that is grown on a sheet may meet it quite differently, and its screening of the sheet's gap isn't included.", "A stack has a gap if r²SCAN gives it over 0.3 eV at its one k-point. The others are averaged in, and the mean is unsound if they are the majority.", "By our own rule, a cell is partly crystallised if its cations' strongest Bragg peak is over half a perfect crystal's. Glassy ones have 0.15 to 0.4 of it, and some lie between.", "The hybrid's gaps of these glasses can miss those of real films by about 2 eV either way. Silica's is 9.9 eV against a measured 8.9 (Afanas'ev and Stesmans, 2000).", "The quick quench leaves defects in some films, such as molecules of water, or silicon with under four anions."], "this_stack": {"electron_barrier_ev": 1.613, "hole_barrier_ev": 5.543, "r2scan_gap_at_one_k_point_ev": 2.497}, "mean_of_all_stacks": {"electron_barrier_ev": 2.328, "hole_barrier_ev": 4.826, "percent_with_a_gap": 100.0}, "partly_crystallised": false, "strongest_bragg_peak_of_the_cations": 0.185, "closest_pair_across_without_hydrogen": {"atoms": "S–O", "angstrom": 2.98}, "hydrogens_on_no_anion": 0, "oxygens_with_two_or_more_hydrogens": 2, "quench_ps": 14.7, "structure_from_learned_potential": {"lattice_angstrom": [[10.97, 0.0, 0.0], [-5.485, 9.5, 0.0], [0.0, 0.0, 28.338]], "sites_fractional": [["W", 0.1609, 0.6579, 0.058], ["S", 0.8286, 0.3255, 0.0027], ["S", 0.8273, 0.325, 0.1132], ["W", 0.3282, 0.992, 0.0576], ["S", 0.9952, 0.6582, 0.0027], ["S", 0.9951, 0.659, 0.113], ["W", 0.1616, 0.1582, 0.0577], ["S", 0.8277, 0.825, 0.003], ["S", 0.8292, 0.826, 0.1131], ["W", 0.3281, 0.4923, 0.0579], ["S", 0.9947, 0.1588, 0.0029], ["S", 0.9955, 0.1584, 0.1131], ["W", 0.495, 0.8251, 0.0584], ["S", 0.1603, 0.4908, 0.0035], ["S", 0.1618, 0.4923, 0.1133], ["W", 0.4958, 0.3253, 0.0575], ["S", 0.1619, 0.9921, 0.0024], ["S", 0.1622, 0.9925, 0.1126], ["W", 0.6624, 0.6582, 0.0584], ["S", 0.3286, 0.3261, 0.0026], ["S", 0.3286, 0.3257, 0.1122], ["W", 0.8285, 0.992, 0.0581], ["S", 0.4965, 0.6592, 0.0038], ["S", 0.495, 0.6585, 0.1133], ["W", 0.6623, 0.1588, 0.0577], ["S", 0.3283, 0.8243, 0.0031], ["S", 0.3279, 0.826, 0.113], ["W", 0.828, 0.4917, 0.058], ["S", 0.4953, 0.1583, 0.0023], ["S", 0.4956, 0.1583, 0.1122], ["W", 0.9952, 0.8252, 0.0577], ["S", 0.6618, 0.4926, 0.0028], ["S", 0.6609, 0.4907, 0.1133], ["W", 0.9941, 0.3249, 0.0583], ["S", 0.661, 0.9906, 0.0033], ["S", 0.6619, 0.9927, 0.1131], ["B", 0.4116, 0.8589, 0.618], ["O", 0.9831, 0.8662, 0.6402], ["B", 0.0965, 0.9953, 0.6226], ["O", 0.5829, 0.4815, 0.2736], ["O", 0.9362, 0.397, 0.6654], ["B", 0.7875, 0.4028, 0.7779], ["O", 0.3916, 0.5159, 0.7605], ["O", 0.4158, 0.263, 0.311], ["O", 0.0378, 0.1163, 0.4042], ["O", 0.0444, 0.8245, 0.8781], ["O", 0.7257, 0.1585, 0.696], ["B", 0.2681, 0.0724, 0.4755], ["O", 0.594, 0.1546, 0.3292], ["Al", 0.6573, 0.035, 0.5606], ["O", 0.7603, 0.0981, 0.4064], ["O", 0.4324, 0.9101, 0.8836], ["O", 0.832, 0.8513, 0.5171], ["B", 0.0151, 0.3444, 0.6777], ["B", 0.9521, 0.752, 0.7725], ["B", 0.9339, 0.667, 0.4275], ["Al", 0.201, 0.9205, 0.3996], ["O", 0.1623, 0.4937, 0.5813], ["B", 0.3957, 0.5883, 0.8905], ["O", 0.6139, 0.521, 0.6065], ["B", 0.5144, 0.2244, 0.4608], ["B", 0.9391, 0.7469, 0.6155], ["O", 0.4904, 0.9428, 0.5838], ["B", 0.0678, 0.1474, 0.5896], ["O", 0.4033, 0.6558, 0.8457], ["O", 0.058, 0.023, 0.5729], ["B", 0.1696, 0.1823, 0.422], ["O", 0.7915, 0.6289, 0.4146], ["Al", 0.9391, 0.1903, 0.3834], ["O", 0.3602, 0.1815, 0.2046], ["O", 0.6084, 0.2771, 0.2266], ["O", 0.2646, 0.7095, 0.3159], ["O", 0.0532, 0.2446, 0.5684], ["O", 0.5498, 0.1642, 0.4267], ["O", 0.9149, 0.2364, 0.8552], ["B", 0.6556, 0.8762, 0.7295], ["O", 0.6179, 0.5106, 0.7136], ["O", 0.9137, 0.1585, 0.3242], ["B", 0.5605, 0.4409, 0.5021], ["O", 0.4884, 0.3732, 0.5422], ["O", 0.5625, 0.2839, 0.6854], ["B", 0.48, 0.7224, 0.6671], ["O", 0.0991, 0.1335, 0.6371], ["O", 0.7252, 0.3773, 0.6138], ["Al", 0.9889, 0.6237, 0.5258], ["B", 0.1371, 0.9778, 0.7325], ["O", 0.2288, 0.0081, 0.6267], ["O", 0.1568, 0.6827, 0.5068], ["O", 0.8183, 0.3649, 0.3811], ["O", 0.4286, 0.4738, 0.332], ["B", 0.8194, 0.1204, 0.7086], ["O", 0.3823, 0.3578, 0.6995], ["O", 0.2144, 0.3587, 0.8674], ["O", 0.6108, 0.5979, 0.8296], ["B", 0.9394, 0.4409, 0.4037], ["Al", 0.5064, 0.6481, 0.7989], ["O", 0.869, 0.351, 0.7933], ["O", 0.7124, 0.9465, 0.2933], ["B", 0.4856, 0.4407, 0.5822], ["O", 0.4757, 0.5281, 0.9009], ["B", 0.4047, 0.6984, 0.4192], ["O", 0.6115, 0.581, 0.4975], ["O", 0.3687, 0.4332, 0.5986], ["O", 0.504, 0.8301, 0.4269], ["B", 0.7775, 0.348, 0.5701], ["O", 0.7853, 0.9956, 0.7288], ["B", 0.4679, 0.1789, 0.2269], ["O", 0.5854, 0.3666, 0.4682], ["Al", 0.7456, 0.3189, 0.6771], ["B", 0.1111, 0.3851, 0.5504], ["B", 0.2238, 0.7232, 0.4654], ["B", 0.5205, 0.3715, 0.6986], ["B", 0.0549, 0.734, 0.8475], ["O", 0.1047, 0.3958, 0.5039], ["O", 0.8453, 0.6187, 0.6339], ["Al", 0.1753, 0.4327, 0.4484], ["Al", 0.2844, 0.5147, 0.6239], ["O", 0.8147, 0.8244, 0.3289], ["B", 0.7264, 0.5079, 0.6155], ["B", 0.692, 0.3943, 0.8533], ["O", 0.2389, 0.3161, 0.4371], ["B", 0.4726, 0.6039, 0.3487], ["O", 0.7684, 0.3355, 0.87], ["O", 0.5849, 0.8375, 0.6857], ["O", 0.2114, 0.9284, 0.707], ["B", 0.5701, 0.5228, 0.8694], ["O", 0.7345, 0.2139, 0.561], ["O", 0.9902, 0.7508, 0.5694], ["O", 0.693, 0.9654, 0.5023], ["O", 0.4212, 0.5826, 0.6789], ["B", 0.8513, 0.3071, 0.8403], ["O", 0.4014, 0.1391, 0.4899], ["B", 0.7501, 0.5547, 0.7298], ["Al", 0.4103, 0.1052, 0.317], ["O", 0.4068, 0.7228, 0.6264], ["O", 0.1613, 0.3932, 0.6705], ["Al", 0.6756, 0.196, 0.3852], ["Al", 0.6399, 0.172, 0.2675], ["B", 0.6993, 0.8315, 0.3164], ["Al", 0.1565, 0.229, 0.6911], ["O", 0.8599, 0.4602, 0.5432], ["B", 0.5662, 0.9698, 0.8901], ["O", 0.7665, 0.9653, 0.5776], ["O", 0.1503, 0.6939, 0.8547], ["O", 0.9604, 0.6772, 0.8096], ["O", 0.7961, 0.4518, 0.7312], ["O", 0.442, 0.0649, 0.2566], ["O", 0.2775, 0.6313, 0.447], ["Al", 0.8518, 0.7944, 0.3836], ["O", 0.9679, 0.2143, 0.7018], ["Al", 0.3078, 0.7299, 0.8768], ["O", 0.1545, 0.1069, 0.7281], ["O", 0.3369, 0.879, 0.6518], ["B", 0.812, 0.0895, 0.2918], ["O", 0.1579, 0.9776, 0.4988], ["O", 0.2532, 0.8347, 0.4388], ["O", 0.9296, 0.7055, 0.4823], ["B", 0.2615, 0.9447, 0.662], ["O", 0.7664, 0.8395, 0.4289], ["Al", 0.0065, 0.8862, 0.5286], ["Al", 0.6795, 0.9373, 0.4387], ["O", 0.838, 0.688, 0.7421], ["O", 0.2357, 0.0946, 0.4271], ["O", 0.4064, 0.601, 0.3905], ["O", 0.9854, 0.5708, 0.4239], ["Al", 0.7598, 0.7051, 0.4695], ["O", 0.0254, 0.3755, 0.4081], ["B", 0.4774, 0.4036, 0.3047], ["O", 0.3245, 0.6253, 0.9209], ["O", 0.786, 0.1615, 0.2576], ["O", 0.2813, 0.9679, 0.3466], ["O", 0.6, 0.8028, 0.7685], ["O", 0.6228, 0.4357, 0.8826], ["B", 0.7684, 0.9247, 0.5332], ["O", 0.0481, 0.8897, 0.767], ["O", 0.5654, 0.7287, 0.3283], ["O", 0.6943, 0.0248, 0.896], ["B", 0.4073, 0.4924, 0.7166], ["O", 0.6876, 0.4077, 0.8047], ["O", 0.0153, 0.8048, 0.4004], ["H", 0.6118, 0.4261, 0.2549], ["H", 0.3363, 0.7345, 0.2923], ["H", 0.2682, 0.798, 0.3229], ["H", 0.3897, 0.2684, 0.1879], ["H", 0.2178, 0.3067, 0.8942], ["H", 0.1147, 0.3214, 0.8616], ["H", 0.8546, 0.1645, 0.8783], ["H", 0.974, 0.8477, 0.869]]}, "structure_after_r2scan": {"lattice_angstrom": [[10.97, 0.0, 0.0], [-5.485, 9.5, 0.0], [0.0, 0.0, 28.338]], "sites_fractional": [["W", 0.1361, 0.6392, 0.0575], ["S", 0.8038, 0.3065, 0.002], ["S", 0.803, 0.3062, 0.113], ["W", 0.3031, 0.9731, 0.057], ["S", 0.9696, 0.6392, 0.002], ["S", 0.9698, 0.6399, 0.1128], ["W", 0.1364, 0.1394, 0.0571], ["S", 0.8032, 0.8063, 0.0021], ["S", 0.8042, 0.8068, 0.113], ["W", 0.3034, 0.4741, 0.0572], ["S", 0.9694, 0.1397, 0.002], ["S", 0.9703, 0.1394, 0.1129], ["W", 0.47, 0.8065, 0.0578], ["S", 0.1351, 0.4721, 0.0024], ["S", 0.1367, 0.4731, 0.113], ["W", 0.4706, 0.3067, 0.057], ["S", 0.1365, 0.9731, 0.0017], ["S", 0.1371, 0.9734, 0.1126], ["W", 0.6372, 0.6399, 0.0579], ["S", 0.3033, 0.307, 0.0017], ["S", 0.3035, 0.3074, 0.1119], ["W", 0.8034, 0.973, 0.0575], ["S", 0.472, 0.641, 0.0027], ["S", 0.47, 0.6398, 0.1131], ["W", 0.6371, 0.1399, 0.0573], ["S", 0.3028, 0.8054, 0.0021], ["S", 0.3028, 0.8068, 0.1128], ["W", 0.8032, 0.4728, 0.0576], ["S", 0.4706, 0.1398, 0.0016], ["S", 0.4704, 0.1394, 0.112], ["W", 0.9703, 0.8066, 0.0573], ["S", 0.6375, 0.474, 0.0021], ["S", 0.6363, 0.4724, 0.113], ["W", 0.9697, 0.3061, 0.0577], ["S", 0.6362, 0.9725, 0.0025], ["S", 0.6369, 0.9735, 0.113], ["B", 0.4227, 0.866, 0.6184], ["O", 0.9982, 0.8808, 0.642], ["B", 0.1126, 0.0075, 0.6232], ["O", 0.5732, 0.4808, 0.2792], ["O", 0.9499, 0.4037, 0.6637], ["B", 0.8024, 0.4104, 0.7752], ["O", 0.4121, 0.5272, 0.7593], ["O", 0.4034, 0.2579, 0.3144], ["O", 0.037, 0.1249, 0.3996], ["O", 0.0461, 0.805, 0.8828], ["O", 0.7424, 0.167, 0.6963], ["B", 0.2653, 0.0888, 0.4716], ["O", 0.5939, 0.1614, 0.3275], ["Al", 0.666, 0.0482, 0.5608], ["O", 0.76, 0.1089, 0.4075], ["O", 0.4415, 0.8962, 0.8905], ["O", 0.8374, 0.8628, 0.5189], ["B", 0.0306, 0.354, 0.6771], ["B", 0.9607, 0.7581, 0.7725], ["B", 0.9359, 0.6765, 0.4281], ["Al", 0.2033, 0.9274, 0.3995], ["O", 0.1763, 0.5025, 0.581], ["B", 0.3912, 0.5717, 0.8858], ["O", 0.6284, 0.5348, 0.6076], ["B", 0.5145, 0.2359, 0.4586], ["B", 0.9519, 0.7614, 0.617], ["O", 0.4998, 0.9497, 0.5839], ["B", 0.087, 0.1599, 0.5896], ["O", 0.4169, 0.6595, 0.8443], ["O", 0.0715, 0.0323, 0.5742], ["B", 0.1676, 0.1902, 0.4183], ["O", 0.7937, 0.6407, 0.4163], ["Al", 0.9358, 0.199, 0.3818], ["O", 0.3463, 0.1848, 0.2072], ["O", 0.5984, 0.2824, 0.2262], ["O", 0.2765, 0.7066, 0.3468], ["O", 0.071, 0.254, 0.5666], ["O", 0.5466, 0.1721, 0.4248], ["O", 0.9138, 0.2219, 0.8472], ["B", 0.6739, 0.8836, 0.7286], ["O", 0.6286, 0.5149, 0.7118], ["O", 0.8972, 0.1633, 0.3236], ["B", 0.573, 0.4503, 0.5029], ["O", 0.5101, 0.3812, 0.544], ["O", 0.5727, 0.2851, 0.6862], ["B", 0.4956, 0.7305, 0.6665], ["O", 0.1221, 0.15, 0.637], ["O", 0.7389, 0.3919, 0.6159], ["Al", 0.9928, 0.635, 0.5264], ["B", 0.1493, 0.9861, 0.733], ["O", 0.2431, 0.0155, 0.6268], ["O", 0.1616, 0.6952, 0.5089], ["O", 0.817, 0.3734, 0.3818], ["O", 0.4315, 0.4689, 0.3427], ["B", 0.837, 0.1291, 0.7082], ["O", 0.3945, 0.3637, 0.6988], ["O", 0.2218, 0.3346, 0.8448], ["O", 0.6248, 0.6011, 0.8296], ["B", 0.9385, 0.4489, 0.4043], ["Al", 0.5253, 0.6569, 0.7989], ["O", 0.884, 0.3583, 0.7895], ["O", 0.6971, 0.9419, 0.2978], ["B", 0.5022, 0.4512, 0.5827], ["O", 0.4652, 0.5044, 0.8948], ["B", 0.4091, 0.7072, 0.4226], ["O", 0.6197, 0.5902, 0.4998], ["O", 0.3832, 0.4429, 0.597], ["O", 0.5053, 0.841, 0.4297], ["B", 0.7846, 0.3607, 0.5713], ["O", 0.8044, 0.0029, 0.7267], ["B", 0.4574, 0.184, 0.2267], ["O", 0.593, 0.3776, 0.4672], ["Al", 0.7595, 0.3261, 0.6772], ["B", 0.1223, 0.3952, 0.5497], ["B", 0.2267, 0.7347, 0.4668], ["B", 0.5313, 0.3739, 0.6982], ["B", 0.0643, 0.7331, 0.8469], ["O", 0.1069, 0.4065, 0.5035], ["O", 0.8593, 0.6335, 0.6358], ["Al", 0.1767, 0.4421, 0.4476], ["Al", 0.2992, 0.5232, 0.6233], ["O", 0.8189, 0.8341, 0.33], ["B", 0.741, 0.5228, 0.6174], ["B", 0.7, 0.3906, 0.8499], ["O", 0.2338, 0.3206, 0.4365], ["B", 0.4815, 0.6011, 0.3582], ["O", 0.7756, 0.3298, 0.8654], ["O", 0.6001, 0.8457, 0.6851], ["O", 0.2278, 0.9403, 0.7078], ["B", 0.5724, 0.513, 0.8665], ["O", 0.7418, 0.2265, 0.5625], ["O", 0.9978, 0.7636, 0.5704], ["O", 0.6997, 0.978, 0.5035], ["O", 0.4396, 0.5905, 0.6775], ["B", 0.8581, 0.3017, 0.8355], ["O", 0.3974, 0.1556, 0.4871], ["B", 0.7613, 0.5617, 0.7287], ["Al", 0.4074, 0.1043, 0.3168], ["O", 0.419, 0.7305, 0.6265], ["O", 0.177, 0.405, 0.6702], ["Al", 0.6738, 0.2038, 0.3836], ["Al", 0.6315, 0.1739, 0.2645], ["B", 0.6967, 0.8324, 0.3203], ["Al", 0.174, 0.2412, 0.6923], ["O", 0.8624, 0.4727, 0.5438], ["B", 0.5767, 0.9542, 0.8912], ["O", 0.7781, 0.9828, 0.5786], ["O", 0.1691, 0.7042, 0.8476], ["O", 0.9671, 0.6824, 0.8091], ["O", 0.8115, 0.4624, 0.7286], ["O", 0.4352, 0.069, 0.2562], ["O", 0.277, 0.6422, 0.4478], ["Al", 0.8556, 0.8062, 0.3849], ["O", 0.9853, 0.225, 0.7017], ["Al", 0.3126, 0.7222, 0.8765], ["O", 0.1663, 0.1151, 0.7284], ["O", 0.3492, 0.8858, 0.6527], ["B", 0.7948, 0.085, 0.292], ["O", 0.1504, 0.0004, 0.4945], ["O", 0.2544, 0.8482, 0.4417], ["O", 0.9349, 0.7191, 0.4836], ["B", 0.2751, 0.9533, 0.6628], ["O", 0.771, 0.8525, 0.4306], ["Al", 0.0125, 0.8967, 0.5285], ["Al", 0.6819, 0.9489, 0.4396], ["O", 0.8453, 0.6942, 0.7421], ["O", 0.237, 0.1051, 0.4223], ["O", 0.4237, 0.6037, 0.4016], ["O", 0.9846, 0.5782, 0.4254], ["Al", 0.7643, 0.7178, 0.4709], ["O", 0.0254, 0.3846, 0.4077], ["B", 0.4709, 0.3995, 0.3107], ["O", 0.3047, 0.591, 0.9146], ["O", 0.768, 0.1475, 0.2549], ["O", 0.2851, 0.9625, 0.3468], ["O", 0.6211, 0.8102, 0.7676], ["O", 0.6251, 0.4253, 0.8791], ["B", 0.7767, 0.9386, 0.5346], ["O", 0.0579, 0.8946, 0.7659], ["O", 0.5695, 0.7236, 0.3359], ["O", 0.7056, 0.0082, 0.8903], ["B", 0.4264, 0.5021, 0.7156], ["O", 0.7003, 0.4123, 0.8013], ["O", 0.0178, 0.8126, 0.4008], ["H", 0.5971, 0.428, 0.2572], ["H", 0.3046, 0.6848, 0.3172], ["H", 0.286, 0.7989, 0.3413], ["H", 0.3678, 0.2677, 0.1893], ["H", 0.2377, 0.2933, 0.8724], ["H", 0.1204, 0.2935, 0.8436], ["H", 0.8551, 0.1493, 0.8706], ["H", 0.9662, 0.8183, 0.8795]]}, "definitions": "The barrier for holes is the channel's valence edge less the insulator's, and that for electrons is the insulator's conduction edge less the channel's. By our own rule, the glass's valence edge passes over one filled level for every 20 anions, which in oxides usually puts it 0.2 to 0.7 eV under the highest, and with nitrogen can put it further. Its conduction edge passes over up to as many empty levels that are spread over fewer than ten atoms.", "run_times": ["r²SCAN and HSE06 on the channel in our DFT code, 2 runs (3 to 12 atoms): 22 to 28 s each on 16 vCPUs (AMD EPYC, Intel Xeon).", "melt, quench and vibrations of the glass with PET-MAD, 6 runs (125 atoms): 2,327 to 3,425 s each on 4 vCPUs (AMD EPYC).", "r²SCAN relaxation of the glass in our DFT code, 6 runs (125 atoms): 206 to 721 s each on 16 vCPUs (AMD EPYC, Intel Xeon).", "levels of the glass in our DFT code, once with HSE06 and twice with dielectric-dependent PBE0, 6 runs (125 atoms): 221 to 334 s each on 16 vCPUs (AMD EPYC).", "melt and quench of the film with PET-MAD, 16 runs (152 atoms): 1,236 to 3,386 s each on 4 vCPUs (AMD EPYC, Intel Xeon).", "relaxation of the sheet on the film with PET-MAD and D3, 16 runs (188 atoms): 321 to 999 s each on 4 vCPUs (AMD EPYC, Intel Xeon).", "r²SCAN+rVV10 relaxation of the stack in our DFT code, 16 runs (188 atoms): 51 to 105 s each on 16 vCPUs (AMD EPYC)."]}